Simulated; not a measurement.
{"formula": "BaF2", "space_group": "Fm-3m", "property": "large polarons", "method": {"name": "r²SCAN, by Fröhlich's model and Feynman's solution of it, from the band masses, the Born charges and the vibrations at Γ", "program": "dft", "known_error": "In our tests on six simple semiconductors and halides, the electrons' coupling lay within 20% of the value that follows from measurements in five (listed by Devreese, arXiv:cond-mat/0004497) and was half of it in CuCl (whose measured phonon we took from memory), and holes, edges of d or f bands and compounds of Pb, Bi or Po weren't tested."}, "notes": ["Masses are in electron masses, at the polar phonons' energy from each band edge, and α is the Fröhlich coupling. The model leaves out short-range forces, which can trap a carrier whatever its α.", "Here k is in the reciprocal vectors of the cell that is given.", "The remaining notes are on the crystal's structure and ground state.", "The gap of a halide in r²SCAN is typically 25 to 35% too narrow, by our tests."], "caution": "Some of these results are doubtful; see the notes after them.", "values": {"electron_frohlich_coupling": 3.97, "electron_polaron_binding_meV": 177, "electron_polaron_mass_m_e": 1.3, "hole_frohlich_coupling": 11.4, "hole_polaron_binding_meV": null, "hole_polaron_mass_m_e": null, "mean_longitudinal_polar_phonon_meV": 42}, "structure": {"cell": {"a": 6.195}, "sites": [["Ba", "4a", 0, 0, 0], ["F", "8c", 0.25, 0.25, 0.25]], "relaxed_in": "r²SCAN", "starting_structure": "a measured one from the Crystallography Open Database"}, "ground_state": {"method": "r²SCAN", "program": "dft", "energy_above_hull_meV_per_atom": 0, "magnetic_order": "none"}, "notes_on_the_results": {"notes": ["ε∞ is 2.27 and ε₀ is 7.69, and 1/ε∞ − 1/ε₀, as a mean over directions, is 0.311. The longitudinal polar modes that screen most lie at about 42 meV.", "Electrons, at Γ: the conductivity mass is 0.51, and α uses ⟨√m⟩² = 0.51. Summed over the polar modes, α is 3.97, and with a mean phonon of 42 meV the length √(ħ/2mω) is 13.3 Å. The polaron is bound by 177 meV, and its mass is 1.3.", "Holes, at a point near k = (0.46, 0.46, 0): the conductivity mass is 4.0, and α uses ⟨√m⟩² = 4.2. Summed over the polar modes, α is 11.36, and with a mean phonon of 42 meV the length √(ħ/2mω) is 4.7 Å. The polaron is bound by 699 meV, and its mass is 1100. The polaron's binding and mass count as no value, since so strongly coupled a carrier may well trap itself and hop, which a large polaron's model doesn't describe."]}, "run_times": {"this_property": ["r²SCAN DFPT Γ-point phonons, permittivity and Born charges with their ground state (3 atoms, 6×6×6 k-mesh): 10 s on 4 vCPUs (Intel Xeon).", "r²SCAN single point with band energies, 3 runs (3 atoms, 6×6×6 k-mesh): from 1 s (bands at 49 k-points) to 3 s (bands at 99 k-points) on 4 vCPUs (AMD EPYC), summing to 6 s.", "Together these used 64 vCPU-seconds."]}}